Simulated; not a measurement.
{"formula": "TlBeInF4", "space_group": "P2_1/m", "property": "orbital make-up of the electronic states", "method": {"name": "r²SCAN, with Löwdin's projections of the states", "program": "our DFT code", "known_error": "In our tests on 61 crystals, our DFT code and VASP agreed within 0.05 eV on a centre and 1 point on a share nine times in ten, but another choice of orbitals often changes a share by 10 to 60% of itself, and typically moves a centre by 0.1 eV, or by 0.3 for an early metal's d and 0.7 for a metal's p."}, "notes": ["Our DFT code projects the states on free atoms' orbitals, made orthogonal by Löwdin's method, and our own script averages over energy, so counts and shares are approximate.", "A shell's centre is the mean energy of the middle 80% of its filled states, over all its element's atoms, and its marks are the means around their 10% and 90% points. Its count includes its share of the bonds, so a formally empty shell has one too.", "What a shell has below the lowest energy that is counted, as in the 2s bands of N, O and F, is left out, so its count can be short.", "Energies are from the valence-band top, and states are counted down to −12 eV, or −17 for Tl 6s and In 5s. A shell may have gaps between its marks, so its centre is a mean and needn't be a level. Weight in a distant band can pull a mark far out, and the centre too.", "The shares of the highest filled and the lowest empty state are means over any states that are degenerate with them. Those within 0.3 eV can differ, since a flatter band nearby can outweigh that state.", "The rest of the states lies in shells that aren't named, such as most elements' outer s, or in no orbital, as between the atoms.", "These states are calculated without spin–orbit coupling, which would split In 5p and Tl 6p.", "The remaining notes are on the crystal's structure and ground state.", "Without spin–orbit coupling, the gap in r²SCAN of a halide of Tl or Pb is typically about 10% too narrow.", "With spin–orbit coupling a gap in r²SCAN is usually too narrow, so it needn't be nearer the real one than the gap without."], "values": {"filled_shells": {"Tl 6s": {"electrons_per_atom": 1.8, "centre_eV": -4.49, "lower_mark_eV": -7.1, "upper_mark_eV": -2.8}, "Tl 6p": {"electrons_per_atom": 0.5, "centre_eV": -5.04, "lower_mark_eV": -7.0, "upper_mark_eV": -1.8}, "In 5s": {"electrons_per_atom": 1.5, "centre_eV": -2.78, "lower_mark_eV": -7.2, "upper_mark_eV": -0.4}, "In 5p": {"electrons_per_atom": 0.7, "centre_eV": -4.14, "lower_mark_eV": -7.1, "upper_mark_eV": -1.2}, "F 2p": {"electrons_per_atom": 5.6, "centre_eV": -5.62, "lower_mark_eV": -7.2, "upper_mark_eV": -4.3}}, "shares_within_0.3_eV_of_the_valence_band_top_percent": {"In 5s": 73, "F 2p": 13, "In 5p": 4, "Tl 6p": 4, "Tl 6s": 2, "the rest": 3}, "shares_within_0.3_eV_of_the_conduction_band_bottom_percent": {"In 5p": 57, "Tl 6p": 27, "F 2p": 6, "In 5s": 1, "Tl 6s": 1, "the rest": 8}, "shares_of_the_highest_filled_state_percent": {"In 5s": 78, "F 2p": 13, "In 5p": 3, "Tl 6s": 3, "Tl 6p": 2, "the rest": 3}, "shares_of_the_lowest_empty_state_percent": {"In 5p": 50, "Tl 6p": 36, "F 2p": 6, "Tl 6s": 1, "the rest": 8}}, "structure": {"cell": {"a": 5.9, "b": 5.616, "c": 7.173, "beta": 101.07}, "sites": [["Tl", "2e", 0.2191, 0.25, 0.0932], ["Be", "2e", 0.4974, 0.25, 0.7184], ["In", "2e", 0.8302, 0.25, 0.4335], ["F", "2e", 0.4588, 0.25, 0.4978], ["F", "2e", 0.7617, 0.25, 0.7915], ["F", "4f", 0.3877, 0.0246, 0.7921]], "relaxed_in": "r²SCAN", "starting_structure": "a calculated one from the Alexandria database"}, "ground_state": {"method": "r²SCAN", "program": "our DFT code", "energy_above_hull_meV_per_atom": 20, "magnetic_order": "none"}, "run_times": {"this_property": ["Our DFT code, r²SCAN single point with density of states (14 atoms, 100 k-points, 800-point k-mesh for the density of states): 29 s on 16 vCPUs (Intel Xeon)."]}}